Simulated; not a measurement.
{"formula": "RhZn2Al6", "space_group": "P-62m", "property": "relaxed structure and formation energy", "method": {"name": "r²SCAN", "program": "dft", "known_error": "On alloys and other crystals with few anions or none in our tests, it missed measured formation enthalpies by 0.05 eV per atom and volumes by 1.5% on average. Its competing phases and elements may have used any of our builds. Put on one zero, their energies agreed within 0.13 meV per atom in nine of ten, but about one magnetic run in fifty ended in another state."}, "notes": ["A learned potential took the relaxation's first steps, and DFT finished it. No distortion of lower symmetry was looked for, except any that an order of spins or orbitals brings, so the crystal may be unstable against one.", "The hull is built from a list of measured and predicted phases of these elements, in the same method. Most of those were relaxed by a learned potential and then loosely by DFT, which in a few left the potential's cell as it was.", "In our tests the cohesive energies of 22 transition metals missed by 0.4 eV per atom on average, and a compound carries its elements' errors in proportion.", "The states at the Fermi level are averaged over about 0.1 eV.", "A label such as Al1 counts that element's sites, in the structure's order.", "The formation energy is relative to fcc Rh, hcp Zn and fcc Al.", "Our list of phases has no other structure of this formula, so none was compared."], "structure": {"cell": {"a": 7.111, "c": 3.137}, "sites": [["Rh", "1a", 0, 0, 0], ["Zn", "2d", "1/3", "2/3", 0.5], ["Al", "3f", 0.3695, 0, 0], ["Al", "3g", 0.7185, 0, 0.5]], "relaxed_in": "r²SCAN", "before_relaxation": {"source": "a calculated one from the Alexandria database", "space_group": "P-62m", "cell": {"a": 7.165, "c": 3.195}, "sites": [["Rh", "1a", 0, 0, 0], ["Zn", "2d", "1/3", "2/3", 0.5], ["Al", "3f", 0.3701, 0, 0], ["Al", "3g", 0.7202, 0, 0.5]]}}, "values": {"formation_energy_eV_per_atom": -0.245, "energy_above_hull_meV_per_atom": 71, "cohesive_energy_eV_per_atom": 3.57, "band_gap_eV": 0.0, "states_at_fermi_level_per_eV_per_atom": 0.31, "unenhanced_sommerfeld_coefficient_mJ_per_K2_per_mol_of_atoms": 0.73, "density_g_per_cm3": 4.78, "volume_Å3_per_atom": 15.27, "magnetic_order": "none", "dimensions_of_bonding": 3, "is_polar": false, "nearest_neighbours_Å": {"Rh–Al": 2.54, "Zn–Al": 2.57}, "neighbours": {"Rh": "9 Al (6 at 2.54 and 3 at 2.63 Å) and 2 Rh at 3.14 Å", "Zn": "9 Al (3 at 2.57 and 6 at 2.75 Å) and 2 Zn at 3.14 Å", "Al1": "1 Rh at 2.63 Å, 4 Zn at 2.75 Å and 8 Al (4 at 2.85, 2 at 2.94 and 2 at 3.14 Å)", "Al2": "2 Rh at 2.54 Å, 2 Zn at 2.57 Å and 8 Al (4 at 2.85, 2 at 2.94 and 2 at 3.14 Å)"}, "lowest_mixture_of_other_formulas": [{"formula": "Rh2Al9", "space_group": "P2_1/c", "share_of_atoms": 0.611, "formation_energy_eV_per_atom": -0.517, "structure_is_from": "the Materials Project"}, {"formula": "Zn", "share_of_atoms": 0.222}, {"formula": "Al", "share_of_atoms": 0.167}], "energy_above_that_mixture_meV_per_atom": 71}, "notes_on_the_results": {"notes": ["No lower state came from starting with parallel or opposed spins."]}, "run_times": {"relaxation_and_ground_state": ["The learned potential PET-MAD, first guess at the structure, which DFT may not use (9 atoms): 15 s on 4 vCPUs (AMD EPYC).", "r²SCAN single point, 10 runs: from 5 s (9 atoms, 275 k-points, light settings) to 17 s (18 atoms, 150 k-points, spin-polarised, light settings) on 4 vCPUs, summing to 1.9 min.", "r²SCAN single point, 2 runs (18 atoms, spin-polarised, light settings): 10 s (216 k-points) and 12 s (198 k-points) on 16 vCPUs (AMD EPYC).", "r²SCAN relaxation (9 atoms, 324 k-points, 6 steps): 24 s on 4 vCPUs (Intel Xeon).", "r²SCAN relaxation (9 atoms, 784 k-points, 6 steps): 11 s on 16 vCPUs (AMD EPYC).", "r²SCAN single point with band energies (9 atoms, 468 k-points, bands at 152 k-points): 6 s on 16 vCPUs (AMD EPYC).", "Together these used 21 vCPU-minutes."]}}